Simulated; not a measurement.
{"formula": "LaTiPd6", "space_group": "P4/mmm", "property": "plasma frequency and Fermi velocity", "method": {"name": "r²SCAN", "program": "The DFT code and BoltzTraP2 26.3.1", "known_error": "In our tests on 28 metals, its plasma frequencies missed the measured ones by 13% in the median and were mostly too high, most of all in the magnets Fe and FeSn, at 1.7 and 2.6 times the measured."}, "notes": ["BoltzTraP2 interpolated the bands from 160 irreducible k-points. The sums over the Fermi surface are at 300 K, without spin–orbit coupling. The plasma frequency is Drude's, unscreened. All electrons are taken to have one mean free path λ, which isn't calculated. Correlations that make electrons heavier are left out."], "structure": {"cell": {"a": 4.063, "c": 8.057}, "sites": [["La", "1a", 0, 0, 0], ["Ti", "1b", 0, 0, 0.5], ["Pd", "1c", 0.5, 0.5, 0], ["Pd", "1d", 0.5, 0.5, 0.5], ["Pd", "4i", 0, 0.5, 0.2743]], "relaxed_in": "r²SCAN", "starting_structure": "a calculated one from the Alexandria database"}, "values": {"plasma_frequency_eV": 3.44, "rms_fermi_velocity_1e5_m_per_s": 5.53, "resistivity_times_mean_free_path_1e-16_ohm_m2": 25.4, "lowest_plasma_frequency_eV": 3.42, "highest_plasma_frequency_eV": 3.5, "resistivity_times_mean_free_path_along_best_axis_1e-16_ohm_m2": 23.9, "resistivity_times_mean_free_path_along_worst_axis_1e-16_ohm_m2": 29.2}, "ground_state": {"method": "r²SCAN", "program": "dft", "energy_above_hull_meV_per_atom": 25, "magnetic_order": "none"}, "notes_on_the_results": {"notes": ["The plasma frequency is 3.42 eV in the ab plane and 3.50 along c, with a root mean square of 3.44. On their own k-mesh, these sums have 0.25 states per eV and atom at the Fermi level.", "The resistivity times λ is 23.9 × 10⁻¹⁶ Ω m² in the ab plane and 29.2 along c, with a harmonic mean of 25.4."]}, "run_times": {"this_property": ["r²SCAN single point with band energies, 2 runs (8 atoms, 384 k-points): 10 s (bands at 65 k-points) and 15 s (bands at 160 k-points) on 4 vCPUs (AMD EPYC).", "r²SCAN single point with band energies (8 atoms, 384 k-points, bands at 320 k-points): 13 s on 16 vCPUs (AMD EPYC).", "BoltzTraP2, band interpolation and Boltzmann transport, 2 runs (8 atoms, 3 bands): 7 s (65 irreducible k-points) and 7 s (160 irreducible k-points) on 4 vCPUs (Intel Xeon).", "Together these used 6.1 vCPU-minutes."]}}